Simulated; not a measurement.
{"formula": "HfZr3Cu2", "space_group": "P4/mmm", "property": "orbital make-up of the electronic states", "method": {"name": "r²SCAN, with Löwdin's projections of the states", "program": "our DFT code", "known_error": "In our tests on 61 crystals, our DFT code and VASP agreed within 0.05 eV on a centre and 1 point on a share nine times in ten, but another choice of orbitals often changes a share by 10 to 60% of itself, and typically moves a centre by 0.1 eV, or by 0.3 for an early metal's d and 0.7 for a metal's p."}, "notes": ["Our DFT code projects the states on free atoms' orbitals, made orthogonal by Löwdin's method, and our own script averages over energy, so counts and shares are approximate.", "A shell's centre is the mean energy of the middle 80% of its filled states, over all its element's atoms, and its marks are the means around their 10% and 90% points. Its count includes its share of the bonds, so a formally empty shell has one too.", "Energies are from the Fermi level, and states are counted down to −12 eV, or −17 for Hf 5d and Zr 4d. A shell may have gaps between its marks, so its centre is a mean and needn't be a level. Weight in a distant band can pull a mark far out, and the centre too.", "Densities of states are of both spins, and are converged to about 5%, except beside narrow peaks and in dips. Those at the Fermi level are averaged over about 0.1 eV, so beside a steep edge they take in its tail.", "The rest of the states lies in shells that aren't named, such as most elements' outer s, or in no orbital, as between the atoms. Most metals' empty p shells aren't projected on, so their neighbours' counts and shares take in part of that weight.", "These states are calculated without spin–orbit coupling, which would split Hf 5d.", "The remaining notes are on the crystal's structure and ground state.", "r²SCAN can give a metal moments that are too large, or that the real one lacks, and can choose the wrong order."], "caution": "The crystal's structure or ground state is in some doubt; see the notes after the results.", "values": {"filled_shells": {"Hf 5d": {"electrons_per_atom": 3.0, "centre_eV": -1.38, "lower_mark_eV": -3.0, "upper_mark_eV": -0.4}, "Zr 4d": {"electrons_per_atom": 3.2, "centre_eV": -1.78, "lower_mark_eV": -4.1, "upper_mark_eV": -0.3}, "Cu 3d": {"electrons_per_atom": 9.6, "centre_eV": -3.41, "lower_mark_eV": -4.0, "upper_mark_eV": -2.5}}, "states_at_the_fermi_level_per_eV_per_atom": 0.83, "mean_states_per_eV_per_atom_in_ranges_from_the_fermi_level": {"−1.5 to 0 eV": 0.98, "−0.3 to 0 eV": 0.87, "0 to 0.3 eV": 0.97, "0 to 1.5 eV": 0.86}, "shares_at_the_fermi_level_percent": {"Zr 4d": 63, "Hf 5d": 12, "Cu 3d": 5, "the rest": 20}, "states_at_the_fermi_level_per_eV_per_atom_of_its_element": {"Hf 5d": 0.6, "Zr 4d": 1.05, "Cu 3d": 0.14}}, "structure": {"cell": {"a": 3.219, "c": 11.069}, "sites": [["Hf", "1a", 0, 0, 0], ["Zr", "1d", 0.5, 0.5, 0.5], ["Zr", "2h", 0.5, 0.5, 0.1955], ["Cu", "2g", 0, 0, 0.3484]], "relaxed_in": "r²SCAN", "starting_structure": "a calculated one from the Alexandria database"}, "ground_state": {"method": "r²SCAN", "program": "our DFT code", "energy_above_hull_meV_per_atom": 59, "magnetic_order": "ferromagnetic", "kind_of_order_is_decided_in_this_method": false}, "notes_on_the_results": {"notes": ["Within 1.5 eV of the Fermi level the density of states, per eV and atom and averaged over about 0.1 eV, is highest (1.28) at −1.15 eV. Within 1.5 eV of the Fermi level it is lowest (0.68) at the lower end of that range.", "The remaining notes are on the crystal's structure and ground state.", "Another structure of this formula, one from OQMD in space group P4mm, lies 59 meV per atom below the crystal.", "The magnetic order is undecided, since the lowest states are too close to rank with confidence."]}, "run_times": {"this_property": ["Our DFT code, r²SCAN single point with density of states, 2 runs (6 atoms, 2,400-point k-mesh for the density of states, spin-polarised): 63 s (484 k-points) and 75 s (1,445 k-points) on 16 vCPUs (Intel Xeon)."]}}